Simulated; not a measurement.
{"formula": "CuMgInTe3", "space_group": "Cm", "property": "surface energy and band edges", "of": {"face": "(1 0 0)", "terminations": ["CuTe, with InTe at 2.15 Å beneath it as cut", "Te, with Mg at 0.09 Å beneath it as cut"]}, "method": {"name": "r²SCAN+rVV10 on a slab", "program": "dft"}, "notes": ["The cut breaks 3.6 Cu–Te (2.60 Å) and 3.6 Mg–Te (2.77 Å) bonds per nm², for the two new faces together.", "The slab's two sides differ, so its energy and stress are their means, and any pair of numbers is in the order of the terminations.", "The slab is bare and stoichiometric. A learned potential (PET-OMat) chose its cut.", "The values leave out spin–orbit coupling.", "The remaining notes are on the crystal's structure and ground state.", "r²SCAN+rVV10 puts Cu's and Ag's filled d levels too high, so such a compound's gap is typically 0.6 to 1.1 eV too narrow, and can close.", "With spin–orbit coupling a gap in r²SCAN+rVV10 is usually too narrow, so it needn't be nearer the real one than the gap without."], "caution": "Some of these results are doubtful; see the notes after them.", "structure": {"cell": {"a": 14.748, "b": 4.443, "c": 6.277, "beta": 115.18}, "sites": [["Cu", "2a", 0, 0, 0], ["Mg", "2a", 0.3384, 0, 0.3245], ["In", "2a", 0.6631, 0, 0.6373], ["Te", "2a", 0.1572, 0, 0.9131], ["Te", "2a", 0.4985, 0, 0.2042], ["Te", "2a", 0.8448, 0, 0.5957]], "relaxed_in": "r²SCAN+rVV10", "starting_structure": "a calculated one, made by putting other elements into a structure from the Materials Project or the Crystallography Open Database and relaxing it with the learned potential PET-OMat", "slab": {"atoms": 18, "thickness_A": 20.0, "surface_cell": {"a": 4.44, "b": 6.28, "gamma": 90.0}}}, "values": {"mean_surface_energy_J_per_m2": null, "ionisation_energy_eV": null, "electron_affinity_eV": null}, "ground_state": {"method": "r²SCAN+rVV10", "program": "dft", "energy_above_hull_meV_per_atom": 27, "magnetic_order": "none"}, "notes_on_the_results": {"notes": ["As cut, the slab seems to have an electric field inside, from a polar cut or from charge that passes between its sides, and it wasn't relaxed. Another termination of this face needn't have one. Such a field tilts a slab's levels, and makes its energy depend on its thickness. So its figures are unreliable, and none is given as a value."], "on_the_method": {"known_error": "None applies, since it gives no value."}}, "run_times": {"this_property": ["The learned potential PET-OMat, first guess at the structure, which DFT may not use (6 atoms): 10 s on 4 vCPUs (AMD EPYC).", "The learned potential PET-OMat, screening and relaxations of candidate slabs, 5 runs (at most 128 atoms): from 32 s (1 face) to 5.6 min (15 faces) on 16 vCPUs (AMD EPYC), summing to 9.0 min.", "r²SCAN+rVV10 relaxation in a fixed cell (30 atoms, 8 k-points, cell with vacuum, 5 steps): 4.3 min on 4 vCPUs (Intel Xeon).", "r²SCAN+rVV10 relaxation in a fixed cell (48 atoms, 8 k-points, cell with vacuum, 6 steps): 2.0 min on 16 vCPUs (AMD EPYC).", "r²SCAN+rVV10 single point, 6 runs: from 25 s (6 atoms, 168 k-points) to 3.6 min (6 atoms, 1,170 k-points) on 4 vCPUs, summing to 6.8 min.", "r²SCAN+rVV10 single point, 24 runs: from 13 s (12 atoms, 96 k-points) to 7.0 min (72 atoms, 40 k-points, cell with vacuum) on 16 vCPUs (AMD EPYC), summing to 41 min.", "r²SCAN+rVV10 single point with band energies (48 atoms, 15 k-points, bands at 17 k-points, cell with vacuum): 2.6 min on 16 vCPUs (AMD EPYC).", "r²SCAN+rVV10 single point with band energies, 2 runs (6 atoms, bands at 1 k-point): 10 s (72 k-points) and 13 s (135 k-points) on 4 vCPUs (AMD EPYC).", "HSE06 single point with band energies (6 atoms, 72 k-points, bands at 3 k-points): 27 s on 16 vCPUs (Intel Xeon).", "HSE06 single point (30 atoms, 6 k-points, cell with vacuum): 23 min on 16 vCPUs (AMD EPYC).", "Together these used 22 vCPU-hours.", "These runs were for 8 cuts of its faces together."]}}